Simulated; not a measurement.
{"formula": "CaAgAs", "space_group": "P4/nmm", "property": "Bader charges", "method": {"name": "r²SCAN, with Bader's analysis of the density", "program": "our DFT code", "known_error": "In our tests on over 100 crystals, our DFT code's and VASP's mean charges of an element differed by 0.01 e in the median, and by about 0.3 e at most, in perchlorates, where our DFT code's match a calculation with all the electrons."}, "notes": ["A Bader charge is not an oxidation state: in a salt it's usually smaller, and in an alloy it also counts how the atoms share the space.", "Our own script averages the atoms' charges, and gives any maximum of the density on a bond between two like atoms of a non-metal or metalloid to those atoms."], "caution": "The crystal's structure or ground state is in some doubt; see the notes after the results.", "structure": {"origin_choice": 2, "cell": {"a": 4.26, "c": 7.242}, "sites": [["Ca", "2c", 0.25, 0.25, 0.3286], ["Ag", "2a", 0.75, 0.25, 0], ["As", "2c", 0.25, 0.25, 0.7445]], "relaxed_in": "r²SCAN", "starting_structure": "a calculated one from the Alexandria database"}, "values": {"mean_charges_e": {"Ca": 1.41, "Ag": -0.04, "As": -1.37}, "mean_basin_volumes_Å3": {"Ca": 14.2, "Ag": 19.4, "As": 32.1}}, "ground_state": {"method": "r²SCAN", "program": "our DFT code", "energy_above_hull_meV_per_atom": 51, "magnetic_order": "none"}, "notes_on_the_results": {"notes": ["The remaining notes are on the crystal's structure and ground state.", "The crystal lies 51 meV per atom above another structure of this formula, a measured one (COD 7209305) in space group P-62m.", "In r²SCAN, a gap as narrow as this crystal's is often half the real one, or less."]}, "run_times": {"this_property": ["Our DFT code, r²SCAN single point with Bader charges (6 atoms, 294 k-points): 13 s on 4 vCPUs (Intel Xeon)."]}}